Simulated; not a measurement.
{"series": "SiH4* → SiH3* + H* on TaSi₂(10-12)", "what_changes": "the layer that covers the face", "about": "These values are gathered from the members' own records, and the series may have further members that aren't given here. A pair of members is compared in the methods that have both. The methods disagree on it if two put it in opposite orders, each by more than any stated margin, and it's otherwise too close to tell if one is within that margin. Signs are counted likewise. A percentage is null where the mean size is within the margin. Agreement between methods doesn't show that they're right.", "quantities": [{"quantity": "the top above the free molecule, in eV", "methods_and_checks": ["Plane-wave PAW DFT. rev-vdW-DF2 made the structures and vibrations, from starts that learned potentials proposed, and r²SCAN+rVV10, optB88-vdW and RPBE are single points on those structures. optB88-vdW is close kin to rev-vdW-DF2, so their agreement shows little. RPBE has no dispersion, so it binds large fragments too weakly, to the slab and to each other. A star marks what is adsorbed. Energies are electronic, with no zero-point energy unless they say so. PET-MAD ran with D3 dispersion. A covered cell keeps its whole layer, and no barrier to getting through that is counted. Against 15 barriers of small molecules on Ru, Rh, Ir and NiAl, derived from measurements (three are those of functionals that match molecular beams, one of them RPBE), the mean absolute error was 0.41 eV (46% of the mean size) in rev-vdW-DF2, 0.50 (55%) in r²SCAN+rVV10, 0.35 (39%) in optB88-vdW and 0.16 (18%) in RPBE. On average rev-vdW-DF2 put the 7 from the gas 0.56 eV (77%) too low, the 5 splittings on the surface 0.29 eV (31%) too low and the 3 recombinations 0.28 eV (22%) too high. In rev-vdW-DF2, 29 differences between them of over 0.2 eV (0.87 on average) were 58% off, and 86% had the right sign. So rev-vdW-DF2 missed our pass mark (0.2 eV and 25%, with differences under 50% off and 85% right in sign). RPBE met it. Trends between faces are barely tested. No measured case had a halogen, a precursor or a large ligand, or was on Mo or a silicide. That check is of clean faces. Among spectators only two values were checked, water's binding among O on Ru and CO's barrier to burning among O on Rh (with 0.44 of a layer, against the measured 0.5), and the mean absolute error was 0.18 eV (20% of the mean size) in rev-vdW-DF2, 0.33 (37%) in r²SCAN+rVV10, 0.18 (21%) in optB88-vdW and 0.27 (30%) in RPBE. These are too few for a pass."], "members": [{"member": "none", "rev-vdW-DF2": -0.76, "r²SCAN+rVV10": -0.85, "optB88-vdW": -0.58, "RPBE": -0.13}, {"member": "N(CH3)2*, 6 in the cell, or 3.9 a nm²", "note": "Its own record lists doubts. ", "rev-vdW-DF2": -0.18, "r²SCAN+rVV10": -0.28, "optB88-vdW": -0.05, "RPBE": 0.65}, {"member": "I*, 10 in the cell, or 6.5 a nm²", "note": "Its own record lists doubts. ", "rev-vdW-DF2": 0.88, "r²SCAN+rVV10": 0.8, "optB88-vdW": 1.04, "RPBE": 1.86}, {"member": "Br*, 12 in the cell, or 7.9 a nm²", "note": "Its own record lists doubts. ", "rev-vdW-DF2": 0.97, "r²SCAN+rVV10": 1.02, "optB88-vdW": 1.3, "RPBE": 1.85}, {"member": "CH3*, 12 in the cell, or 7.9 a nm²", "note": "The Si–H distance is already 1.92 Å in the minimum before this saddle, which is past what counts as a bond. Its own record lists doubts. ", "r²SCAN+rVV10": -0.82, "optB88-vdW": -0.46, "RPBE": 0.46}, {"member": "CH3O*, 12 in the cell, or 7.9 a nm²", "note": "Its own record lists doubts. ", "r²SCAN+rVV10": -0.09, "optB88-vdW": 0.24, "RPBE": 1.51}, {"member": "Cl*, 14 in the cell, or 9.2 a nm²", "note": "Its own record lists doubts. ", "rev-vdW-DF2": 0.75, "r²SCAN+rVV10": 0.74, "optB88-vdW": 0.97, "RPBE": 1.75}, {"member": "Si*, 18 in the cell, or 11.8 a nm²", "note": "Its own record lists doubts.", "rev-vdW-DF2": 0.23, "r²SCAN+rVV10": 0.18, "optB88-vdW": 0.25, "RPBE": 0.7}, {"member": "Ta*, 27 in the cell, or 17.7 a nm²", "note": "Its own record lists doubts. ", "rev-vdW-DF2": -2.68, "r²SCAN+rVV10": -3.15, "optB88-vdW": -2.48, "RPBE": -2.14}, {"member": "F*, 30 in the cell, or 19.6 a nm²", "note": "On the lowest proposed path DFT couldn't converge this step's saddle, so the barrier is only an estimate, which may be too high or too low. Its own record lists doubts. ", "rev-vdW-DF2": 2.22, "r²SCAN+rVV10": 2.2, "optB88-vdW": 2.17, "RPBE": 2.97}]}]}